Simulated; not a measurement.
{"formula": "AgBi", "space_group": "P2_1/m", "property": "optical response and colour of a metal", "method": {"name": "r²SCAN+rVV10", "program": "dft", "known_error": "In our tests on 21 metals, its reflectance near 633 nm missed the measured one by 4 percentage points in the median, but by 19 to 28 in copper, TiN and AuAl₂, and in an earlier test by 38 in VN."}, "notes": ["The spectrum is that of independent particles, without local fields or spin–orbit coupling. The free electrons' damping isn't calculated, but taken as 0.1 eV. The transitions between bands are smeared by 0.1 eV, and their lifetimes, which would smooth peaks and dips, are left out.", "A reflectance is a flat surface's at normal incidence, and the colour is that of its mirror reflection in daylight. They and ε are means over polarisations. The film is free-standing and has that mean ε, and the sunlight is AM1.5G. The sphere is far smaller than the wavelength, and a value for a range is a mean over photon energy.", "r²SCAN+rVV10 puts the filled d bands of Ag too high, so any transitions from them begin too low, in a true metal by some tenths of an eV.", "The lowest plasmon is taken as the first energy at which ε₁ rises through zero with an ε₂ under 2, or under 5 if that zero is sharp. The strongest peak of energy loss can lie far higher. Over 8 eV ε₁ often grazes zero, so the plasmon can be many eV wide, and another zero could have counted. Its energy hasn't been tested against measurement."], "values": {"unscreened_plasma_energy_of_free_electrons_eV": 7.36, "least_unscreened_plasma_energy_over_polarisations_eV": 7.16, "polarisation_of_plasmon_and_onset": "none, as they are those of the mean ε", "lowest_plasmon_eV": 10.62, "interband_onset_eV": null, "reflectance_percent": {"450 nm": 62, "550 nm": 67, "633 nm": 68, "650 nm": 69}, "permittivity_at_633_nm": {"ε1": -13, "ε2": 20}, "interband_ε2": {"0.5 eV": 44, "0.75 eV": 38, "1 eV": 32, "1.25 eV": 26, "1.5 eV": 23, "2 eV": 19, "3 eV": 12, "5 eV": 4.8}, "plasmonic_quality_−ε1/ε2_at_633_nm": 0.66, "colour_CIELAB": {"L*": 85, "a*": -1, "b*": 4, "C*": 4}, "sunlight_absorbed_by_an_opaque_piece_percent": 27, "daylight_through_a_10_nm_film_percent": 22, "width_of_hyperbolic_range_eV": 0.0, "absorption_of_a_small_sphere_in_water_um2_per_um3": {"400 to 700 nm": 15, "700 to 1350 nm": 3.6}, "mean_interband_ε2_from_800_to_2500_nm": 32}, "structure": {"cell": {"a": 4.09, "b": 4.357, "c": 5.752, "beta": 110.48}, "sites": [["Ag", "2e", 0.0834, 0.25, 0.1683], ["Bi", "2e", 0.3605, 0.25, 0.7163]], "relaxed_in": "r²SCAN+rVV10", "starting_structure": "a calculated one from the Alexandria database"}, "ground_state": {"method": "r²SCAN+rVV10", "program": "dft", "energy_above_hull_meV_per_atom": 125, "magnetic_order": "none"}, "notes_on_the_results": {"notes": ["The free electrons' plasma energy is 7.36 eV (7.6 at 7° from a, 7.3 nearly perpendicular to the ab plane and 7.2 along b). With the transitions between bands, the lowest plasmon lies at 10.62 eV, where the mean ε₁ rises through zero and ε₂, with the free electrons' part, is 1.0.", "The mean ε₂ of the transitions between bands is already over 1 at 0.3 eV, the lowest energy that is looked at, so no onset is given. A clear window, in which it stays under 1 just above the plasmon, is looked for only where the plasmon lies under 5 eV.", "At 633 nm, depending on the polarisation, the reflectance runs from 64 to 72%, a contrast of 8 points.", "The absorption of a small sphere of it in water has no strong, clear peak between 0.5 and 5 eV, but rises to 109 μm² per μm³ by 5 eV. The sphere's plasmon needs ε₁ near −3.5 and a small ε₂.", "The remaining notes are on the crystal's structure and ground state.", "The crystal's structure is within 0.1 Å of space group Cmcm."]}, "run_times": {"this_property": ["r²SCAN+rVV10 single point with independent-particle optics (4 atoms, 616 k-points, 308-point k-mesh for the optics, 64 bands, k·p interpolation between the k-points): 1.7 min on 4 vCPUs (Intel Xeon)."]}}